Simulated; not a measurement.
{"formula": "VNiIr2", "space_group": "P4/mmm", "property": "magnetic ground state among collinear orders", "method": {"name": "r²SCAN", "program": "dft", "known_error": "On metals of V to Ni other than oxides and halides in our tests, it told rightly whether a magnet has a net moment or is an antiferromagnet in 82 of 96, made strong magnets' net moments 14% too large on average, and gave moments to 13 of 22 that have no magnetic order. Its competing phases and elements may have used any of our builds. Put on one zero, their energies agreed within 0.13 meV per atom in nine of ten, but about one magnetic run in fifty ended in another state."}, "notes": ["The moments are spins alone, and a site's is that within a sphere whose radius is about 0.4 of its atom's shortest bond.", "The values with spin–orbit coupling rest on a further run, with no atom moved and the spins started along c. All the others leave it out.", "The polarisation is averaged over about 0.1 eV.", "Moments that are too large can reverse the polarisation's sign, as they do in iron.", "In our tests r²SCAN made most magnetic metals' net moments too large, a few by over half. A weak moment can be several times too large, and even a large one may not be real."], "caution": "Some of these results are doubtful; see the notes after them.", "values": {"magnetic_order": "ferrimagnetic", "kind_of_order_is_decided_in_this_method": false, "net_moment_μB_per_formula_unit": 0.36, "magnetisation_T": 0.08, "site_moments_μB": {"V": -0.36, "Ni": 0.37, "Ir": 0.2}, "spin_polarisation_at_fermi_level_percent": 4, "with_spin_orbit": {"sizes_of_spin_moments_μB": {"V": 0.36, "Ni": 0.3, "Ir": 0.18}, "net_spin_moment_μB_per_formula_unit": 0.25}, "without_it_on_the_same_k_points": {"sizes_of_spin_moments_μB": {"V": 0.36, "Ni": 0.36, "Ir": 0.2}, "net_spin_moment_μB_per_formula_unit": 0.35}, "list_of_orders": [{"order": "the ground state's order (spins opposed in all of the Ir–V pairs at 2.61 Å)", "energy_meV_per_magnetic_atom": 0}, {"order": "no moments", "energy_meV_per_magnetic_atom": 1.4}]}, "structure": {"cell": {"a": 3.81, "c": 3.569}, "sites": [["V", "1a", 0, 0, 0], ["Ni", "1c", 0.5, 0.5, 0], ["Ir", "2e", 0, 0.5, 0.5]], "relaxed_in": "r²SCAN", "starting_structure": "a calculated one from the Alexandria database"}, "ground_state": {"method": "r²SCAN", "program": "dft", "energy_above_hull_meV_per_atom": 38}, "notes_on_the_results": {"notes": ["By their coarse meshes of k-points, the list's energies can be several meV off.", "Another structure of this formula, one built by analogy with a form of VCo₂Ni, in space group R-3m, lies 24 meV per atom below the crystal.", "The magnetic order is undecided, since the lowest states are too close to rank with confidence. One of them has no moments, and the values are for another. Spins are opposed in all of the Ir–V pairs at 2.61 Å and in none of the Ir–Ir pairs at 2.69 Å. DFT often gives a metal weak moments that the real one lacks, so this one's may not be real.", "This is the lowest state found from 13 collinear starts. The list's distances and energies, per V or Ni or Ir atom, are from rougher runs with fewer k-points, on the structure relaxed from parallel spins. Some spins of a parallel start turned over by themselves, so there is no relaxed parallel state to compare with."]}}